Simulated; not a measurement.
{"formula": "Li3Ag2NpS6", "space_group": "C2/m", "property": "magnetic ground state among collinear orders", "method": {"name": "r²SCAN", "program": "dft", "known_error": "On compounds of Ce, Yb and the actinides in our tests, it told rightly whether a magnet has a net moment or is an antiferromagnet in 29 of 41, and gave moments to 30 of 43 that have no magnetic order."}, "notes": ["The moments are spins alone, and a site's is that within a sphere whose radius is about 0.4 of its atom's shortest bond.", "A label such as S1 counts that element's sites, in the structure's order.", "The values with spin–orbit coupling rest on a further run, with no atom moved and the spins started along c. All the others leave it out. A small change in an actinide's spin doesn't show that the coupling matters little.", "A partly filled 5f shell has several states in r²SCAN, and a calculation can end in one that is up to 0.1 eV per atom above the lowest, with another gap and another ranking of the magnetic orders.", "The moments on neptunium are the spins alone, without the orbital moment, which opposes the spin and is usually as large or larger. The real moments on neptunium, and their order, may be quite different, or they may vanish.", "The fillings of the 5f orbitals in these states weren't compared, so some of the difference between them may not be a coupling of the spins.", "r²SCAN puts the filled 5f levels of neptunium too high and the empty ones too low, which can close a gap.", "r²SCAN can give a metal moments that are too large, or that the real one lacks, and can choose the wrong order."], "caution": "Some of these results are doubtful; see the notes after them.", "structure": {"cell": {"a": 6.674, "b": 10.83, "c": 6.676, "beta": 112.57}, "sites": [["Li", "2a", 0, 0, 0], ["Li", "4g", 0, 0.3398, 0], ["Ag", "4h", 0, 0.177, 0.5], ["Np", "2d", 0, 0.5, 0.5], ["S", "4i", 0.2509, 0, 0.722], ["S", "8j", 0.2311, 0.3386, 0.767]], "relaxed_in": "r²SCAN", "starting_structure": "a calculated one from the Alexandria database"}, "values": {"magnetic_order": "antiferromagnetic", "kind_of_order_is_decided_in_this_method": true, "net_moment_μB_per_formula_unit": 0.0, "site_moments_μB": {"Ag": [0.12, -0.12], "Np": [1.85, -1.85], "S1": [0.17, -0.17], "S2": [0.16, -0.16]}, "with_spin_orbit": {"sizes_of_spin_moments_μB": {"Np": 1.64, "S": 0.14}}, "without_it_on_the_same_k_points": {"sizes_of_spin_moments_μB": {"Np": 1.85, "S": 0.16}}, "list_of_orders": [{"order": "the ground state's order (spins opposed in none of the Np–Np pairs at 6.36 Å and half at 6.67 Å)", "energy_meV_per_magnetic_atom": -20}, {"order": "spins opposed in all of the Np–Np pairs at 6.36 Å and half at 6.67 Å", "energy_meV_per_magnetic_atom": -12.5}, {"order": "spins opposed in half of the Np–Np pairs at 6.36 Å and half at 6.67 Å", "energy_meV_per_magnetic_atom": -12.3}, {"order": "spins opposed in half of the Np–Np pairs at 6.36 Å and all at 6.67 Å", "energy_meV_per_magnetic_atom": -8.7}, {"order": "parallel spins", "energy_meV_per_magnetic_atom": 0}]}, "ground_state": {"method": "r²SCAN", "program": "dft", "energy_above_hull_meV_per_atom": 84}, "notes_on_the_results": {"notes": ["By their coarse meshes of k-points, the list's energies can be several meV off.", "Spins are parallel out to 6.36 Å, and opposed in half of the Np–Np pairs at 6.67 Å and in all at 7.41 Å. The spins form alternating (001) layers, 6.2 Å apart. With its spins parallel, the net moment is 0.70 μB per formula unit, which counts the spin outside the spheres too.", "This is the lowest state found from seven collinear starts. The list's distances and energies, per Np, are from rougher runs with fewer k-points, on the structure relaxed from parallel spins. With the full k-points, and relaxed only where that promised a gain, this state lies 23 meV per Np below parallel spins. Relaxing this order promised next to no gain, so its structure is the one to which the parallel start relaxed. The list leaves out further states, from −0.1 up."]}}